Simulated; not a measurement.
{"material": "amorphous SiO₂/largely crystalline HfO₂ with an oxide layer of 75% La and 25% Rb", "family": "dipole layers between amorphous silica and largely crystalline hafnia", "design": {"dopant": "Rb", "codopant": "La", "share": 75}, "added_cations_1e14_per_cm2": {"La": 5.44, "Rb": 1.81}, "method": "Learned potentials made this structure. NEP89 quenched the two films, and PET-MAD relaxed them, and then, with every mass set to 25 u, melted the middle of the stack at 5000 K, held it at 3200 K for 4.5 ps, cooled it to 1400 K in 9 ps and then to 100 K, and relaxed it. r²SCAN at 500 eV (PAW, Γ point, dipole correction) then relaxed it for up to 12 steps, towards 0.12 eV/Å. Atoms tagged 0 stayed where the potentials put them, and those tagged 2 moved as one body. The undoped stacks' and crystalline oxides' values were calculated beforehand in the DFT code, with the same PAW files. A threshold shift is the vacuum step of a blank, which is the same stack with a layer of HfO₂, less this stack's.", "check_against_measurements": "This method missed its check: for six elements, differences between mean shifts were 0.32 V off, where 0.25 was allowed and predicting no change gives 0.44. That supports a large change's direction, and not its size. The other quantities are unchecked. No measured shift was compared for Rb.", "limits": "There is no silicon channel, gate metal or fixed charge, and the layer was put at the interface by hand. The potentials have no explicit long-range electrostatics. PET-MAD's energies favour large dipoles more than r²SCAN's do, so it probably exaggerates differences between layers. The slab's free faces can set its gap. The melt's height is fixed by an assumed volume for each oxide, which the added thickness mostly repeats.", "note": "This is one small glass. Its step scatters from glass to glass by 0.6 to 1.2 V, depending on the layer, so only the mean of many is a prediction. A state's shares are as the DFT code divides it among the atoms, and another division would give other shares.", "zero_of_the_shifts": "The blank only adds HfO₂ to HfO₂, which should shift nothing, yet its vacuum step lies 0.26 ± 0.05 V from that of the stack with no layer, for an unknown cause. So the zero of these shifts is unsure by about that much, and those from the blank were mostly more negative than the measured ones.", "threshold_shift_of_all_cells_V": {"mean": -1.153, "standard_error": 0.085, "cells": 126, "mean_from_the_stack_with_no_layer": -0.885}, "r2SCAN": {"vacuum_step_hafnia_less_silica_eV": -1.541, "slab_gap_eV": 4.059, "highest_filled_state_shares": {"O": 0.95, "Si": 0.01, "Hf": 0.01, "La": 0.02, "Rb": 0.0}, "lowest_empty_state_shares": {"O": 0.39, "Si": 0.0, "Hf": 0.6, "La": 0.0, "Rb": 0.0}, "threshold_shift_V": 0.153, "largest_force_left_eV_per_angstrom": 0.167, "dopants": {"La": {"effective_coordination_number": 4.92, "oxygen_bond_angstrom": 2.396, "share_of_its_oxygens_on_Si": 0.48, "share_of_its_oxygens_on_Hf": 0.56}, "Rb": {"effective_coordination_number": 7.88, "oxygen_bond_angstrom": 3.041, "share_of_its_oxygens_on_Si": 0.94, "share_of_its_oxygens_on_Hf": 0.06}}, "Si_O_Si_bridges": 42, "oxygens_on_one_Si": 13, "O_O_bonds": 0}, "structure_from_the_learned_potentials": {"cell_angstrom": [10.5, 10.5, 29.0], "elements": "O O O Si O O Si Si O O O O O O Si O O Si Si O O O Si O O Si Si Si Si O O O Si Si O O O O O O O O O Si O Si O O O O O O Si Si Si O Si O Si O Si O O Si O Si Si O O O O O O O Hf O O O Hf O O O Hf O O O O Hf Hf Hf O Hf Hf Hf O Hf Hf O Hf O Hf Hf O O O Hf Hf O O O O O Hf O O O Hf O O O Hf Hf O Hf O Hf Hf O O O O O O O O O Hf O O O O O O O O O O O La O O La O Rb La O O O La Rb La La", "tags": "001010111011001110000110000011110101011110001100110011000111111100001100212122211211121222112121112111212212211112122212222121111112221122221212111111111111111111", "positions_angstrom": [[1.993, 1.491, 8.688], [4.124, 2.274, 7.292], [2.156, 7.579, 11.653], [9.264, 4.665, 5.767], [5.934, 8.975, 9.894], [5.684, 2.677, 5.26], [4.664, 9.826, 9.356], [3.866, 4.116, 10.969], [8.282, 0.935, 10.213], [8.797, 4.752, 7.322], [8.562, 8.948, 9.928], [1.017, 5.932, 9.784], [2.145, 7.383, 7.752], [10.11, 0.345, 8.444], [6.737, 5.171, 10.533], [1.538, 10.225, 11.487], [3.45, 3.639, 9.482], [0.971, 0.713, 7.681], [4.201, 2.12, 5.686], [4.209, 0.537, 5.324], [8.827, 8.846, 5.777], [3.99, 2.741, 11.807], [8.666, 10.372, 9.086], [0.707, 1.694, 6.398], [6.186, 9.282, 5.756], [2.077, 8.446, 6.519], [9.853, 7.606, 6.087], [4.667, 9.713, 6.144], [5.035, 1.499, 11.503], [7.172, 8.638, 12.228], [7.686, 4.226, 11.399], [6.691, 4.711, 8.959], [0.854, 7.152, 8.716], [7.995, 2.527, 10.891], [7.365, 2.613, 7.391], [5.164, 5.075, 11.026], [4.688, 10.034, 7.733], [9.722, 1.498, 14.645], [0.315, 5.758, 12.41], [0.8, 8.472, 9.67], [9.325, 8.514, 13.773], [10.065, 7.369, 7.713], [2.804, 2.816, 5.113], [7.881, 3.848, 8.308], [5.068, 0.584, 12.817], [8.704, 2.468, 13.849], [1.689, 9.894, 7.124], [1.978, 3.761, 7.39], [8.749, 3.191, 9.506], [7.161, 6.725, 10.541], [3.549, 8.567, 5.844], [7.71, 10.076, 7.78], [7.716, 8.257, 13.753], [1.472, 6.103, 11.398], [2.926, 2.761, 8.258], [8.186, 3.61, 5.094], [1.425, 3.113, 6.004], [3.353, 9.019, 9.833], [2.53, 0.472, 15.607], [2.436, 2.046, 15.322], [7.231, 8.337, 10.634], [8.989, 2.211, 12.235], [6.415, 2.198, 11.144], [1.978, 8.932, 10.689], [9.304, 6.249, 5.35], [7.235, 2.443, 5.768], [7.643, 9.903, 6.17], [7.726, 0.898, 5.478], [4.58, 0.75, 10.127], [2.666, 4.986, 11.608], [0.268, 4.088, 5.434], [0.856, 7.983, 5.535], [8.217, 4.858, 23.853], [9.33, 8.261, 20.244], [1.673, 3.106, 23.477], [1.033, 6.243, 18.967], [8.214, 1.359, 23.849], [0.201, 10.107, 22.092], [9.588, 8.356, 22.379], [6.362, 6.633, 18.319], [4.031, 10.28, 15.449], [0.199, 3.108, 22.09], [5.469, 8.426, 18.715], [6.868, 9.323, 14.673], [9.291, 4.803, 20.198], [2.924, 10.114, 21.894], [4.11, 1.365, 20.237], [1.673, 10.107, 23.48], [1.674, 6.605, 23.473], [6.924, 6.606, 23.481], [3.945, 2.965, 18.218], [2.719, 2.924, 19.763], [4.339, 8.358, 22.376], [2.807, 10.205, 19.752], [2.968, 8.359, 23.846], [8.077, 10.121, 19.746], [7.844, 6.548, 19.833], [4.077, 8.386, 20.288], [6.92, 3.106, 23.478], [1.683, 9.947, 14.646], [7.917, 3.102, 19.787], [10.266, 4.839, 18.18], [0.524, 1.358, 23.906], [6.81, 1.321, 19.87], [2.968, 4.856, 23.844], [9.587, 1.357, 22.378], [5.801, 0.456, 14.671], [5.776, 8.36, 23.906], [5.449, 3.106, 22.088], [5.07, 4.768, 16.536], [9.276, 1.396, 20.167], [0.31, 4.829, 16.302], [5.442, 1.302, 18.365], [2.926, 6.608, 21.89], [3.827, 6.914, 18.127], [5.452, 6.608, 22.091], [4.335, 1.356, 22.378], [0.526, 4.859, 23.903], [9.025, 6.541, 18.152], [8.175, 10.107, 21.895], [6.922, 10.107, 23.478], [9.585, 4.857, 22.378], [8.218, 8.357, 23.851], [5.219, 4.908, 18.535], [0.526, 8.354, 23.904], [2.712, 6.816, 19.777], [10.384, 8.089, 18.373], [2.599, 6.161, 15.012], [0.436, 7.82, 16.512], [1.566, 1.238, 19.687], [9.46, 9.901, 18.229], [8.174, 6.607, 21.895], [0.202, 6.606, 22.084], [5.775, 4.857, 23.903], [6.676, 9.976, 18.183], [1.315, 3.54, 18.467], [4.338, 4.856, 22.374], [5.773, 1.356, 23.904], [2.92, 3.102, 21.891], [2.966, 1.358, 23.854], [3.72, 4.92, 20.07], [8.171, 3.11, 21.894], [1.636, 8.624, 19.349], [5.454, 10.108, 22.085], [8.958, 3.251, 17.981], [7.153, 2.005, 14.198], [6.687, 4.867, 20.104], [5.862, 1.569, 16.401], [9.921, 6.13, 14.49], [7.537, 6.733, 14.21], [8.77, 3.986, 14.396], [0.006, 10.357, 13.191], [6.819, 8.371, 20.163], [0.753, 2.888, 10.826], [2.665, 4.178, 16.126], [1.919, 0.129, 17.103], [4.192, 10.068, 18.316], [6.434, 3.248, 18.312], [0.079, 1.379, 17.777], [4.698, 6.926, 13.108], [2.594, 8.046, 16.072], [7.008, 3.642, 16.025]]}, "structure_after_r2SCAN": {"cell_angstrom": [10.5, 10.5, 29.0], "elements": "O O O Si O O Si Si O O O O O O Si O O Si Si O O O Si O O Si Si Si Si O O O Si Si O O O O O O O O O Si O Si O O O O O O Si Si Si O Si O Si O Si O O Si O Si Si O O O O O O O Hf O O O Hf O O O Hf O O O O Hf Hf Hf O Hf Hf Hf O Hf Hf O Hf O Hf Hf O O O Hf Hf O O O O O Hf O O O Hf O O O Hf Hf O Hf O Hf Hf O O O O O O O O O Hf O O O O O O O O O O O La O O La O Rb La O O O La Rb La La", "tags": "001010111011001110000110000011110101011110001100110011000111111100001100212122211211121222112121112111212212211112122212222121111112221122221212111111111111111111", "positions_angstrom": [[1.993, 1.491, 8.688], [4.124, 2.274, 7.292], [2.046, 7.604, 11.639], [9.264, 4.665, 5.767], [5.867, 9.003, 9.84], [5.684, 2.677, 5.26], [4.591, 9.858, 9.34], [3.869, 4.195, 10.927], [8.404, 0.958, 10.27], [8.797, 4.752, 7.322], [8.504, 8.993, 9.977], [1.016, 5.924, 9.755], [2.145, 7.383, 7.752], [10.11, 0.345, 8.444], [6.715, 5.219, 10.497], [1.364, 10.258, 11.431], [3.441, 3.673, 9.464], [0.971, 0.713, 7.681], [4.201, 2.12, 5.686], [4.209, 0.537, 5.324], [8.827, 8.846, 5.777], [4.055, 2.833, 11.772], [8.668, 10.388, 9.09], [0.707, 1.694, 6.398], [6.186, 9.282, 5.756], [2.077, 8.446, 6.519], [9.853, 7.606, 6.087], [4.667, 9.713, 6.144], [5.022, 1.56, 11.369], [6.926, 8.682, 12.184], [7.624, 4.251, 11.384], [6.684, 4.718, 8.938], [0.854, 7.152, 8.716], [7.996, 2.582, 10.871], [7.365, 2.613, 7.391], [5.14, 5.183, 10.975], [4.688, 10.034, 7.733], [9.53, 1.596, 14.694], [0.233, 5.694, 12.315], [0.749, 8.48, 9.639], [9.052, 8.594, 13.667], [10.065, 7.369, 7.713], [2.804, 2.816, 5.113], [7.881, 3.848, 8.308], [5.035, 0.582, 12.627], [8.513, 2.55, 13.874], [1.689, 9.894, 7.124], [1.978, 3.761, 7.39], [8.768, 3.222, 9.508], [7.176, 6.76, 10.494], [3.549, 8.567, 5.844], [7.71, 10.076, 7.78], [7.446, 8.325, 13.718], [1.42, 6.104, 11.366], [2.926, 2.761, 8.258], [8.186, 3.61, 5.094], [1.425, 3.113, 6.004], [3.286, 9.075, 9.868], [2.24, 0.829, 15.052], [2.388, 2.316, 14.448], [7.138, 8.369, 10.607], [8.904, 2.277, 12.275], [6.418, 2.192, 10.947], [1.888, 8.965, 10.683], [9.304, 6.249, 5.35], [7.235, 2.443, 5.768], [7.643, 9.903, 6.17], [7.726, 0.898, 5.478], [4.496, 0.828, 10.018], [2.661, 5.037, 11.593], [0.268, 4.088, 5.434], [0.856, 7.983, 5.535], [7.608, 5.06, 23.548], [8.767, 8.47, 19.936], [1.063, 3.308, 23.172], [0.408, 6.469, 18.811], [7.605, 1.561, 23.543], [-0.408, 10.309, 21.786], [8.978, 8.558, 22.073], [5.82, 6.848, 17.999], [3.664, 10.438, 15.081], [-0.41, 3.31, 21.784], [4.928, 8.631, 18.411], [6.602, 9.387, 14.637], [8.692, 5.006, 19.9], [2.315, 10.316, 21.588], [3.554, 1.556, 19.924], [1.064, 10.309, 23.174], [1.064, 6.807, 23.167], [6.315, 6.808, 23.175], [3.368, 3.211, 17.899], [2.141, 3.09, 19.459], [3.73, 8.56, 22.07], [2.275, 10.39, 19.472], [2.358, 8.561, 23.54], [7.529, 10.346, 19.418], [7.282, 6.748, 19.51], [3.506, 8.571, 19.984], [6.311, 3.308, 23.172], [1.301, 10.19, 14.32], [7.347, 3.3, 19.466], [9.741, 5.027, 17.931], [-0.085, 1.56, 23.6], [6.228, 1.525, 19.528], [2.358, 5.058, 23.538], [8.978, 1.559, 22.072], [5.538, 0.53, 14.531], [5.167, 8.562, 23.6], [4.84, 3.308, 21.782], [4.547, 4.991, 16.196], [8.675, 1.605, 19.889], [-0.028, 4.973, 16.111], [4.858, 1.522, 18.039], [2.317, 6.81, 21.584], [3.29, 7.049, 17.833], [4.842, 6.81, 21.785], [3.725, 1.558, 22.072], [-0.083, 5.061, 23.598], [8.476, 6.726, 17.829], [7.566, 10.309, 21.589], [6.313, 10.309, 23.172], [8.976, 5.059, 22.073], [7.608, 8.559, 23.546], [4.646, 5.126, 18.226], [-0.083, 8.556, 23.598], [2.157, 6.999, 19.461], [9.822, 8.284, 18.069], [2.082, 6.418, 14.79], [-0.038, 8.038, 16.236], [1.025, 1.374, 19.321], [8.931, 10.113, 17.922], [7.565, 6.809, 21.59], [-0.408, 6.808, 21.778], [5.166, 5.059, 23.597], [6.115, 10.181, 17.856], [0.68, 3.707, 18.319], [3.729, 5.058, 22.068], [5.164, 1.558, 23.598], [2.311, 3.304, 21.585], [2.357, 1.56, 23.548], [3.153, 5.118, 19.781], [7.562, 3.312, 21.588], [1.161, 8.847, 18.82], [4.844, 10.31, 21.779], [8.394, 3.475, 17.648], [6.971, 2.027, 14.118], [6.096, 5.085, 19.79], [5.344, 1.805, 16.11], [9.704, 6.246, 14.309], [7.258, 6.799, 14.158], [8.487, 4.08, 14.35], [-0.411, 10.45, 12.89], [6.257, 8.588, 19.854], [0.882, 2.762, 11.026], [2.264, 4.296, 15.698], [1.591, 0.93, 16.556], [3.611, 10.249, 17.984], [5.864, 3.466, 18.002], [-0.461, 1.586, 17.294], [4.469, 7.053, 13.098], [2.128, 8.344, 15.83], [6.518, 3.887, 15.727]]}, "run_times": ["melt and quench of 2 cells with the learned potential PET-MAD, 64 runs (162 atoms): 1,971 to 5,144 s each on 4 vCPUs (AMD EPYC, Intel Xeon).", "r²SCAN relaxation, 126 runs (162 atoms): 99 to 1,410 s each on 16 vCPUs (AMD EPYC, Intel Xeon).", "HSE06 single point, 4 runs (162 atoms): 381 to 1,614 s each on 16 vCPUs (AMD EPYC, Intel Xeon)."]}